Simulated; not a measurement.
{"formula": "Hf3Cu2Zn9", "space_group": "Immm", "property": "Bader charges", "method": {"name": "r²SCAN, with Bader's analysis of the density", "program": "our DFT code", "known_error": "In our tests on over 100 crystals, our DFT code's and VASP's mean charges of an element differed by 0.01 e in the median, and by about 0.3 e at most, in perchlorates, where our DFT code's match a calculation with all the electrons."}, "notes": ["Sites are numbered by element in the order of the structure's list, and are given only where an element's atoms differ by 0.05 e or more.", "A Bader charge is not an oxidation state: in a salt it's usually smaller, and in an alloy it also counts how the atoms share the space.", "Our own script averages the atoms' charges, and gives any maximum of the density on a bond between two like atoms of a non-metal or metalloid to those atoms.", "Electrons between the atoms, as in an electride, count as an atom's unless the density has a maximum there.", "The values leave out spin–orbit coupling."], "structure": {"cell": {"a": 4.142, "b": 8.855, "c": 11.553}, "sites": [["Hf", "2a", 0, 0, 0], ["Hf", "4i", 0, 0, 0.2885], ["Cu", "4h", 0, 0.1569, 0.5], ["Zn", "2d", 0.5, 0, 0.5], ["Zn", "8l", 0, 0.2814, 0.14], ["Zn", "8l", 0, 0.3635, 0.3549]], "relaxed_in": "r²SCAN", "starting_structure": "a calculated one from the Alexandria database"}, "values": {"mean_charges_e": {"Hf": 1.51, "Cu": -0.45, "Zn": -0.4}, "charges_of_unlike_sites_e": {"Hf1": 1.47, "Hf2": 1.53, "Zn1": -0.04, "Zn2": -0.37, "Zn3": -0.52}, "mean_basin_volumes_Å3": {"Hf": 15.3, "Cu": 14.1, "Zn": 15.3}}, "ground_state": {"method": "r²SCAN", "program": "our DFT code", "energy_above_hull_meV_per_atom": 30, "magnetic_order": "none"}, "run_times": {"this_property": ["Our DFT code, r²SCAN single point with Bader charges (14 atoms, 432 k-points): 37 s on 16 vCPUs (Intel Xeon)."]}}